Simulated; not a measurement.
{"formula": "NaBiSn2Br8", "space_group": "P2/m", "property": "Bader charges", "method": {"name": "r²SCAN+rVV10, with Bader's analysis of the density", "program": "our DFT code", "known_error": "In our tests on over 100 crystals, our DFT code's and VASP's mean charges of an element differed by 0.01 e in the median, and by about 0.3 e at most, in perchlorates, where our DFT code's match a calculation with all the electrons."}, "notes": ["A Bader charge is not an oxidation state: in a salt it's usually smaller, and in an alloy it also counts how the atoms share the space.", "Our own script averages the atoms' charges, and gives any maximum of the density on a bond between two like atoms of a non-metal or metalloid to those atoms.", "The values leave out spin–orbit coupling.", "The remaining notes are on the crystal's structure and ground state.", "Without spin–orbit coupling, the gap in r²SCAN+rVV10 of a compound of Pb, Bi or Po can be far wider than the real one, as it is in PbTe and Bi₂Te₃.", "With spin–orbit coupling a gap in r²SCAN+rVV10 is usually too narrow, so it needn't be nearer the real one than the gap without."], "structure": {"cell": {"a": 6.684, "b": 8.534, "c": 7.075, "beta": 91.08}, "sites": [["Na", "1a", 0, 0, 0], ["Bi", "1b", 0, 0.5, 0], ["Sn", "2l", 0.5, 0.244, 0.5], ["Br", "2m", 0.2571, 0, 0.6503], ["Br", "2n", 0.2288, 0.5, 0.6629], ["Br", "4o", 0.2495, 0.2529, 0.1475]], "relaxed_in": "r²SCAN+rVV10", "starting_structure": "a calculated one from the Alexandria database"}, "values": {"mean_charges_e": {"Na": 0.88, "Bi": 1.53, "Sn": 1.22, "Br": -0.61}, "mean_basin_volumes_Å3": {"Na": 9.7, "Bi": 22.2, "Sn": 23.5, "Br": 40.1}}, "ground_state": {"method": "r²SCAN+rVV10", "program": "our DFT code", "energy_above_hull_meV_per_atom": 37, "magnetic_order": "none"}, "run_times": {"this_property": ["Our DFT code, r²SCAN+rVV10 single point with Bader charges (12 atoms, 96 k-points): 26 s on 16 vCPUs (Intel Xeon)."]}}